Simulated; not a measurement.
{"formula": "RbYCuBr6", "space_group": "P1", "property": "band gap", "method": {"name": "HSE06, without phonons or spin–orbit coupling", "program": "dft", "known_error": "In our tests on 44 magnetic insulators of 3d metals, HSE06 missed the measured gap, mostly an edge of absorption, by 0.7 eV on average, and was usually too wide."}, "notes": ["Whether the gap is direct is judged in the zone of the magnetic cell, which is twice as large as the crystal's primitive cell and folds its bands.", "The remaining notes are on the crystal's structure and ground state.", "r²SCAN+rVV10 can choose the wrong magnetic order, or give one to a crystal that really has none."], "values": {"band_gap_eV": 2.15, "gap_type": "indirect", "least_direct_gap_eV": 2.25, "sizes_of_the_largest_moments_within_atomic_spheres_μB": {"Cu": 0.58}}, "structure": {"cell": {"a": 6.728, "b": 6.791, "c": 7.277, "alpha": 93.52, "beta": 96.54, "gamma": 111.75}, "sites": [["Rb", "1a", 0, 0, 0], ["Y", "1a", 0.3838, 0.6506, 0.5074], ["Cu", "1a", 0.759, 0.3264, 0.4588], ["Br", "1a", 0.0305, 0.5836, 0.2431], ["Br", "1a", 0.0755, 0.3108, 0.6515], ["Br", "1a", 0.4285, 0.9514, 0.7843], ["Br", "1a", 0.4615, 0.3573, 0.2546], ["Br", "1a", 0.6629, 0.9593, 0.3155], ["Br", "1a", 0.7071, 0.5502, 0.7122]], "relaxed_in": "r²SCAN+rVV10", "starting_structure": "a calculated one from the Alexandria database"}, "ground_state": {"method": "r²SCAN+rVV10", "program": "dft", "energy_above_hull_meV_per_atom": 56, "band_gap_eV": 0.92, "magnetic_order": "antiferromagnetic"}, "run_times": {"this_property": ["HSE06 single point with band energies (18 atoms, 18 k-points, bands at 7 k-points, spin-polarised): 75 s on 32 vCPUs (Intel Xeon)."]}}